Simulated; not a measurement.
{"material": "Al0.67Sc0.33N with Mg on 2.08% of the cation sites and O on 2.08% of the anion sites, stress-free", "series": ["Wurtzites with 1 Mg on cation sites and 1 O on anion sites, in a cell of 48 formula units, stress-free: the host changes", "Al0.67Sc0.33N with 1 X on cation sites and 1 O on anion sites, in a cell of 48 formula units, stress-free: the element X changes", "Al0.67Sc0.33N with n Mg on cation sites and n O on anion sites, in a cell of 48 formula units, stress-free: the number n changes"], "method": "Plane-wave PAW DFT in our DFT code, with static nuclei, in a neutral periodic cell of 48 formula units, Al31Sc16MgN47O. Structures were searched with the learned potential PET-MAD, which also proposed the steps, and relaxed on r²SCAN+rVV10's forces at the k-point (¼, ¼, ¼). Values in r²SCAN, PBEsol and LDA are each relaxed again in that functional, on its own lattice, and HSE06's are single points on the r²SCAN+rVV10 structures. Energies, gaps and charges are taken on four k-points that include Γ, after a search for lower electronic states, which also tries spin in the main method, and in the others if the gap is narrow. A gap is between the last filled and the first empty level there, a defect's included. The smooth cutoff is centred at 570 eV, or 510 eV in HSE06. The cell's size and c/a are free, and it keeps its hexagonal or cubic shape. The cations are in one fixed quasi-random arrangement. Coordinations are Hoppe's effective ones, with their weighted bond lengths. PET-MAD tried each compensating vacancy or guest anion on each site in turn, separately in each stress-free phase. The layered structure is the wurtzite's own cell, relaxed with each column's mean buckling held at zero, so it needn't be a minimum. Rock salt and zinc blende have a quasi-random arrangement of their own. Two cells' levels are lined up by the mean electrostatic potential at their N atoms. There is no vibrational, surface or interface energy.", "known_errors": ["The checks against measurements give mean differences, for r²SCAN+rVV10 unless another method is named. Our marks were set beforehand. A value's is in brackets, and changes between compositions or stresses have to be within 50% of their size, with 80% going the right way.", "The lattice constant a, against AlScN and GaScN films: 0.8% off on 13 values (mark 1%); the changes are 31% off; 9 of 9 go the right way. This met our marks.", "The ratio c/a, against AlScN, AlBN, GaScN and ZnMgO films: 0.9% off on 20 values (mark 1.5%); the changes are 33% off; 12 of 12 go the right way. This met our marks.", "The HSE06 gap, against AlScN, AlBN, AlYN and ZnMgO films: 12% off on 13 values (mark 10%); the changes are 39% off; 7 of 8 go the right way. This missed our marks.", "The dopant's share past which rock salt is lower than wurtzite, against where it first appears in films: 33% off on 4 values (mark 25%). This missed our marks. It's 49% against 35 to 40% in AlScN, 37% against 58% in ZnMgO, and 19% against 30% in AlCrN.", "Other dopants weren't checked, nor the effects of vacancies or strain.", "VASP's r²SCAN+rVV10 differs by 1% on 7 energies (of 339 meV per formula unit on average).", "In undoped crystals, on 33 energies (of 350 meV per formula unit on average), the differences from the RPA are 3% for r²SCAN+rVV10, 5% for r²SCAN, 9% for PBEsol, 6% for LDA and 4% for HSE06.", "A doped cell's stress-free phases are searched twice, the second time harder. So a lower form may remain.", "Another quasi-random arrangement of the dopants changed 36 energies between phases by 5% on average, and 27 meV per formula unit at most."], "energy_over_the_wurtzite_phase_meV_per_formula_unit": {"layered hexagonal (held flat)": {"r²SCAN+rVV10": 70.8, "r²SCAN": 81.3, "PBEsol": 37.6, "LDA": 27.7, "HSE06": 70.0, "methods_agree_on_the_sign": "yes"}, "rock salt": {"r²SCAN+rVV10": 94.0, "r²SCAN": 139.1, "PBEsol": 22.2, "LDA": -1.4, "HSE06": 103.1, "methods_agree_on_the_sign": "too close to tell"}, "zinc blende": {"r²SCAN+rVV10": 108.0, "r²SCAN": 106.3, "PBEsol": 103.5, "LDA": 108.1, "HSE06": 111.3, "methods_agree_on_the_sign": "yes"}}, "lowest_of_these": {"r²SCAN+rVV10": "wurtzite", "r²SCAN": "wurtzite", "PBEsol": "wurtzite", "LDA": "rock salt or wurtzite (within 2 meV)", "HSE06": "wurtzite"}, "changes": {"from": "AlN with Sc on 33.3% of the cation sites, stress-free", "the layered hexagonal (held flat) phase's energy over the wurtzite phase's, in meV per formula unit": {"r²SCAN+rVV10": -4.8, "r²SCAN": -5.0, "PBEsol": -3.1, "LDA": -3.3, "HSE06": -4.1, "methods_agree_on_the_sign": "yes"}, "the rock salt phase's energy over the wurtzite phase's, in meV per formula unit": {"r²SCAN+rVV10": -7.9, "r²SCAN": -8.3, "PBEsol": -4.2, "LDA": -4.7, "HSE06": -5.9, "methods_agree_on_the_sign": "yes"}, "the zinc blende phase's energy over the wurtzite phase's, in meV per formula unit": {"r²SCAN+rVV10": 4.4, "r²SCAN": 4.2, "PBEsol": 4.6, "LDA": 4.9, "HSE06": 4.4, "methods_agree_on_the_sign": "yes"}, "the wurtzite phase's gap, in eV": {"r²SCAN+rVV10": 0.06, "r²SCAN": 0.06, "PBEsol": 0.07, "LDA": 0.05, "HSE06": 0.05, "methods_agree_on_the_sign": "yes"}, "the wurtzite phase's last filled and first empty levels, in eV": {"HSE06": [0.03, 0.09]}}, "phases": {"wurtzite": {"search": "PET-MAD relaxed 91 starts, of which 91 kept this phase, and r²SCAN+rVV10 refined 16.", "r²SCAN+rVV10": {"a_A": 3.267, "c_A": 4.989, "c_over_a": 1.527, "mean_u": 0.396, "least_and_most_buckling_of_a_column_A": [0.34, 0.62], "volume_per_cation_site_A3": 23.06, "by_element": {"Al": {"coordination": 4.0, "bond_A": 1.906, "bader_charge_e": 2.49}, "Sc": {"coordination": 4.0, "bond_A": 2.072, "bader_charge_e": 1.88}, "Mg": {"coordination": 4.0, "bond_A": 2.044, "bader_charge_e": 1.7}, "N": {"coordination": 3.8, "bond_A": 1.947, "bader_charge_e": -2.29}, "O": {"coordination": 3.6, "bond_A": 1.985, "bader_charge_e": -1.6}}}, "r²SCAN": {"a_A": 3.269, "c_A": 5.009}, "PBEsol": {"a_A": 3.275, "c_A": 4.967}, "LDA": {"a_A": 3.252, "c_A": 4.908}, "gap_eV": {"r²SCAN+rVV10": 3.76, "r²SCAN": 3.81, "PBEsol": 3.26, "LDA": 3.19, "HSE06": 4.63}, "lowest_sites_found": [{"what": "O", "bonded_sites": ["Al", "Mg", "Sc", "Sc"], "nearest_dopant_A": 2.0}]}, "layered hexagonal (held flat)": {"r²SCAN+rVV10": {"a_A": 3.432, "c_A": 4.285, "c_over_a": 1.248, "mean_u": 0.5, "least_and_most_buckling_of_a_column_A": [0.0, 0.0], "volume_per_cation_site_A3": 21.86, "by_element": {"Al": {"coordination": 4.6, "bond_A": 1.975, "bader_charge_e": 2.51}, "Sc": {"coordination": 4.9, "bond_A": 2.108, "bader_charge_e": 1.88}, "Mg": {"coordination": 4.7, "bond_A": 2.101, "bader_charge_e": 1.71}, "N": {"coordination": 4.6, "bond_A": 2.015, "bader_charge_e": -2.3}, "O": {"coordination": 4.1, "bond_A": 2.032, "bader_charge_e": -1.67}}}, "r²SCAN": {"a_A": 3.437, "c_A": 4.291}, "PBEsol": {"a_A": 3.438, "c_A": 4.273}, "LDA": {"a_A": 3.411, "c_A": 4.232}, "gap_eV": {"r²SCAN+rVV10": 2.03, "r²SCAN": 2.05, "PBEsol": 1.63, "LDA": 1.57, "HSE06": 2.87}, "last_filled_and_first_empty_levels'_shifts_from_the_wurtzite_phase_eV": {"HSE06": [1.25, -0.51]}}, "rock salt": {"search": "PET-MAD relaxed 91 starts, of which 91 kept this phase, and r²SCAN+rVV10 refined 18.", "r²SCAN+rVV10": {"a_A": 4.217, "volume_per_cation_site_A3": 18.75, "by_element": {"Al": {"coordination": 5.8, "bond_A": 2.066, "bader_charge_e": 2.52}, "Sc": {"coordination": 5.9, "bond_A": 2.162, "bader_charge_e": 1.89}, "Mg": {"coordination": 5.8, "bond_A": 2.144, "bader_charge_e": 1.71}, "N": {"coordination": 5.8, "bond_A": 2.095, "bader_charge_e": -2.31}, "O": {"coordination": 5.0, "bond_A": 2.098, "bader_charge_e": -1.65}}}, "r²SCAN": {"a_A": 4.223}, "PBEsol": {"a_A": 4.216}, "LDA": {"a_A": 4.181}, "gap_eV": {"r²SCAN+rVV10": 1.8, "r²SCAN": 1.82, "PBEsol": 1.31, "LDA": 1.24, "HSE06": 2.6}, "last_filled_and_first_empty_levels'_shifts_from_the_wurtzite_phase_eV": {"HSE06": [1.08, -0.95]}, "lowest_sites_found": [{"what": "O", "bonded_sites": ["Al", "Al", "Al", "Mg", "Sc", "Sc"], "nearest_dopant_A": 2.1}]}, "zinc blende": {"search": "PET-MAD relaxed 91 starts, of which 91 kept this phase, and r²SCAN+rVV10 refined 12.", "r²SCAN+rVV10": {"a_A": 4.535, "volume_per_cation_site_A3": 23.32, "by_element": {"Al": {"coordination": 4.0, "bond_A": 1.91, "bader_charge_e": 2.48}, "Sc": {"coordination": 4.0, "bond_A": 2.071, "bader_charge_e": 1.87}, "Mg": {"coordination": 4.0, "bond_A": 2.041, "bader_charge_e": 1.69}, "N": {"coordination": 3.8, "bond_A": 1.95, "bader_charge_e": -2.27}, "O": {"coordination": 3.7, "bond_A": 1.994, "bader_charge_e": -1.6}}}, "r²SCAN": {"a_A": 4.542}, "PBEsol": {"a_A": 4.537}, "LDA": {"a_A": 4.5}, "gap_eV": {"r²SCAN+rVV10": 3.17, "r²SCAN": 3.2, "PBEsol": 2.73, "LDA": 2.72, "HSE06": 3.96}, "last_filled_and_first_empty_levels'_shifts_from_the_wurtzite_phase_eV": {"HSE06": [-0.14, -0.82]}, "lowest_sites_found": [{"what": "O", "bonded_sites": ["Al", "Mg", "Sc", "Sc"], "nearest_dopant_A": 2.0}]}}, "r²SCAN+rVV10_structure_of_the_wurtzite_phase": {"cell_A": [[9.802, 0.0, 0.0], [0.0, 11.318, 0.0], [0.0, 0.0, 9.978]], "fractional_positions": {"Al": "0.9996 0.0113 0.0016; 0.1660 0.2440 0.0011; 0.9974 0.1604 0.2519; 0.9939 0.0067 0.5039; 0.1528 0.2534 0.5026; 0.9944 0.1697 0.7527; 0.1629 0.4120 0.7549; 0.1599 0.9253 0.2557; 0.9904 0.4955 0.5130; 0.9956 0.6675 0.7447; 0.1599 0.9221 0.7509; 0.3330 0.1692 0.2622; 0.5055 0.4090 0.2597; 0.5103 0.2483 0.4999; 0.3387 0.4950 0.0082; 0.5029 0.7466 0.9989; 0.5098 0.9196 0.2594; 0.5134 0.7502 0.5055; 0.5052 0.9119 0.7462; 0.8322 0.2459 0.9999; 0.6694 0.1611 0.2584; 0.6737 0.9979 0.5051; 0.8325 0.2483 0.5051; 0.6740 0.1641 0.7476; 0.8297 0.4122 0.7517; 0.6598 0.4970 0.9992; 0.8363 0.9260 0.2591; 0.6767 0.5016 0.5057; 0.8305 0.7503 0.5129; 0.6720 0.6673 0.7537; 0.8389 0.9231 0.7482", "Sc": "0.1578 0.4096 0.2390; 0.9953 0.4949 0.9816; 0.1631 0.7566 0.9969; 0.1583 0.7543 0.4954; 0.3341 0.9989 0.0043; 0.5016 0.2532 0.0006; 0.3365 0.9987 0.4848; 0.3294 0.1647 0.7343; 0.5046 0.4175 0.7387; 0.3387 0.6729 0.2405; 0.3301 0.4945 0.4862; 0.3344 0.6675 0.7471; 0.6690 0.0000 0.9946; 0.8287 0.4094 0.2476; 0.8336 0.7573 0.9860; 0.6710 0.6681 0.2453", "Mg": "0.9970 0.6695 0.2579", "N": "0.9967 0.0011 0.1939; 0.1651 0.2290 0.1925; 0.9933 0.1671 0.4434; 0.1432 0.4122 0.4470; 0.9988 0.0073 0.6931; 0.1469 0.2551 0.6919; 0.9987 0.1729 0.9439; 0.1817 0.4066 0.9515; 0.9902 0.5040 0.1849; 0.1637 0.7666 0.2071; 0.9817 0.6575 0.4664; 0.1482 0.9297 0.4426; 0.9970 0.4969 0.7115; 0.1538 0.7585 0.7081; 0.9974 0.6677 0.9334; 0.1542 0.9319 0.9404; 0.3386 0.0023 0.2252; 0.5028 0.2442 0.2134; 0.3304 0.1854 0.4566; 0.5202 0.4114 0.4529; 0.3342 0.9831 0.6966; 0.5158 0.2408 0.6899; 0.3260 0.1695 0.9425; 0.4979 0.4263 0.9450; 0.3451 0.4883 0.2059; 0.5094 0.7673 0.1871; 0.3479 0.6762 0.4545; 0.5217 0.9095 0.4476; 0.3176 0.4925 0.6927; 0.5179 0.7512 0.6942; 0.3418 0.6587 0.9648; 0.5007 0.9021 0.9348; 0.6705 0.0003 0.2061; 0.8323 0.2318 0.1906; 0.6716 0.1616 0.4492; 0.8320 0.4119 0.4586; 0.6709 0.9992 0.6979; 0.8330 0.2488 0.6950; 0.6757 0.1706 0.9358; 0.8129 0.4058 0.9436; 0.6526 0.4939 0.1894; 0.6727 0.6656 0.4526; 0.8362 0.9151 0.4502; 0.6834 0.5095 0.6942; 0.8320 0.7561 0.7066; 0.6595 0.6589 0.9474; 0.8487 0.9302 0.9356", "O": "0.8370 0.7723 0.1959"}}, "run_times": ["one phase's search with PET-MAD, and its r²SCAN+rVV10 relaxations in our DFT code, 6 runs (96 atoms): 262 to 650 s each on 8 vCPUs (AMD EPYC, Intel Xeon).", "one route's r²SCAN+rVV10 relaxations and elastic bands in our DFT code, with starts and steps from PET-MAD (96 atoms): 442 s on 8 vCPUs (AMD EPYC).", "r²SCAN+rVV10 single points in our DFT code, with a search for lower electronic states and Bader charges (96 atoms): 492 s on 8 vCPUs (AMD EPYC).", "the phases, bands and saddle relaxed again in r²SCAN, in our DFT code, with steps from PET-MAD (96 atoms): 1,447 s on 8 vCPUs (Intel Xeon).", "r²SCAN single points in our DFT code, with a search for lower electronic states (96 atoms): 218 s on 8 vCPUs (AMD EPYC).", "the phases, bands and saddle relaxed again in PBEsol, in our DFT code, with steps from PET-MAD (96 atoms): 448 s on 8 vCPUs (Intel Xeon).", "PBEsol single points in our DFT code, with a search for lower electronic states (96 atoms): 84 s on 8 vCPUs (AMD EPYC 9755).", "the phases, bands and saddle relaxed again in LDA, in our DFT code, with steps from PET-MAD (96 atoms): 679 s on 8 vCPUs (Intel Xeon).", "LDA single points in our DFT code, with a search for lower electronic states (96 atoms): 122 s on 8 vCPUs (Intel Xeon).", "HSE06 single points in our DFT code, with a search for lower electronic states (96 atoms): 1,079 s on 16 vCPUs (Intel Xeon)."]}